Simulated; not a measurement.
{"formula": "AgCd2AlTe4", "space_group": "I-42m", "property": "point defect", "of": {"defect": "Cd on Ag's site"}, "method": {"name": "HSE06 supercell at one k-point, with the atoms held where r²SCAN+rVV10 left them after a search in PBEsol, and corrected for its size", "program": "VASP 6.6.1, with our DFT code for the band gap and the permittivities, and pydefect 0.10.1 for the correction", "known_error": "This sort of defect wasn't checked systematically, but donors' levels deeper than 0.1 eV were 0.3 eV from measured ones on average, and anion vacancies' 0.5 eV."}, "notes": ["Charges from +1 to −1 were calculated, in a supercell of 48 atoms whose images lie 11.9 Å apart. There, at one mean-value k-point, away from Γ, VASP relaxed nine defect structures with PBEsol, and then, with r²SCAN+rVV10, the best at each charge that the defect held. A relaxation stops, often at its first step in the second functional, once it is predicted to gain under 4 meV more in the first or 8 meV in the second, and that gain is counted. One that runs out of steps may have up to 50 meV left. The size correction (after Kumagai and Oba) uses a static permittivity of 9.9 to 10.2 by axis.", "Only the nearest neighbours are listed, so longer bonds may be left out.", "A shallow level's depth isn't the hybrid's own, since the model takes its mass and permittivity from the study in r²SCAN.", "The remaining notes are on the crystal's structure and ground state.", "r²SCAN+rVV10 puts Cu's and Ag's filled d levels too high, so such a compound's gap is typically 0.6 to 1.1 eV too narrow, and can close.", "With spin–orbit coupling a gap in r²SCAN+rVV10 is usually too narrow, so it needn't be nearer the real one than the gap without."], "structure": {"cell": {"a": 6.43, "c": 12.526}, "sites": [["Ag", "2a", 0, 0, 0], ["Cd", "4d", 0, 0.5, 0.25], ["Al", "2b", 0, 0, 0.5], ["Te", "8i", 0.2391, 0.2391, 0.3825]], "relaxed_in": "r²SCAN+rVV10", "starting_structure": "a calculated one, made by putting other elements into a structure from the Materials Project or the Crystallography Open Database and relaxing it with the learned potential PET-OMat"}, "values": {"host_band_gap_eV": 1.82, "stable_charges": [1, 0], "transition_levels": [{"charges": "+1/0", "above_valence_band_eV": 1.81, "below_conduction_band_eV": 0.02, "kind": "shallow donor"}]}, "ground_state": {"method": "r²SCAN+rVV10", "program": "our DFT code", "energy_above_hull_meV_per_atom": 1, "magnetic_order": "none"}, "notes_on_the_results": {"notes": ["VASP then ran HSE06 on three of the defect's structures and on the perfect cell, with the atoms held. Those are the states that were stable in r²SCAN or might become so, and the hybrid hasn't tested any other charge. The valence-band top is the perfect cell's highest level, moved by r²SCAN's step from its k-point to the true top, and the gap of 1.8 eV is HSE06's by our DFT code. These values leave out spin–orbit coupling, which narrows the ground state's gap by 0.20 eV.", "As the Fermi level rises through the gap, the defect's charge goes from +1 to 0. (+1/0) is shallow: no deeper state of its electron was found, and a hydrogen-like model with a calculated band mass of 0.13 free-electron masses binds it by roughly 0.018 eV. No negative state was found to be stable in the gap (though the crossing (+1/−1) lies only 0.34 eV inside the conduction band).", "Counting from the valence-band top, the study from r²SCAN+rVV10's energies, in the same gap, has (+1/0) shallow, about 0.018 eV from the conduction-band bottom by a hydrogen-like model.", "At a charge of +1, it has 4 Te at 2.85 Å, where Ag had 4 Te at 2.79 Å.", "At a charge of −1 the extra electrons spread widely from each of the search's usual starting structures that settled in PBEsol, whose conduction band lies too low. So four distorted starting structures were relaxed again at a k-point where that band lies 0.44 eV higher. The lowest structure that kept those electrons localised was relaxed in r²SCAN+rVV10 at the usual k-point, and kept them there too."]}, "run_times": {"this_property": ["Our DFT code, r²SCAN single point, 2 runs (8 atoms): 5 s (32 k-points) and 8 s (147 k-points) on 4 vCPUs.", "Our DFT code, r²SCAN single point with band energies, 3 runs (8 atoms): from 6 s (32 k-points, bands at 3 k-points) to 9 s (75 k-points, bands at 4 k-points) on 4 vCPUs, summing to 24 s.", "Our DFT code, HSE06 single point with band energies (8 atoms, 75 k-points, bands at 1 k-point): 62 s on 16 vCPUs (AMD EPYC).", "Our DFT code, r²SCAN DFPT Γ-point phonons, permittivity and Born charges with their ground state (8 atoms, 5×5×5 k-mesh, further k-points of its own for the field's response): 63 s on 16 vCPUs (AMD EPYC).", "pydefect, finite-size charge corrections, 11 runs: 2 to 3 s each on 4 vCPUs, summing to 27 s.", "Its runs, timed or not, include those on the perfect crystal, and the semilocal search for the defect's structures."]}}